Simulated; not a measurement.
{"formula": "MgZnGa14", "space_group": "Cmmm", "property": "relaxed structure and formation energy", "method": {"name": "r²SCAN", "program": "dft", "known_error": "On alloys and other crystals with few anions or none in our tests, it missed measured formation enthalpies by 0.05 eV per atom and volumes by 1.5% on average. Its competing phases and elements may have used any of our builds. Put on one zero, their energies agreed within 0.13 meV per atom in nine of ten, but about one magnetic run in fifty ended in another state."}, "notes": ["The hull is built from a list of measured and predicted phases of these elements, in the same method. Most of those were relaxed by a learned potential and then loosely by DFT, which in a few left the potential's cell as it was.", "The states at the Fermi level are averaged over about 0.1 eV.", "A label such as Ga1 counts that element's sites, in the structure's order.", "The formation energy is relative to hcp Mg, hcp Zn and α-Ga.", "Our list of phases has no other structure of this formula, so none was compared."], "structure": {"cell": {"a": 8.213, "b": 8.454, "c": 8.127}, "sites": [["Mg", "2a", 0, 0, 0], ["Zn", "2b", 0.5, 0, 0], ["Ga", "2c", 0.5, 0, 0.5], ["Ga", "2d", 0, 0, 0.5], ["Ga", "4e", 0.25, 0.25, 0], ["Ga", "4f", 0.25, 0.25, 0.5], ["Ga", "8n", 0, 0.2531, 0.2473], ["Ga", "8o", 0.2553, 0, 0.249]], "relaxed_in": "r²SCAN", "before_relaxation": {"source": "a calculated one from the Alexandria database", "space_group": "Cmmm", "cell": {"a": 8.739, "b": 9.07, "c": 7.546}, "sites": [["Mg", "2a", 0, 0, 0], ["Zn", "2b", 0.5, 0, 0], ["Ga", "2c", 0.5, 0, 0.5], ["Ga", "2d", 0, 0, 0.5], ["Ga", "4e", 0.25, 0.25, 0], ["Ga", "4f", 0.25, 0.25, 0.5], ["Ga", "8n", 0, 0.2539, 0.2511], ["Ga", "8o", 0.2573, 0, 0.2478]]}}, "values": {"formation_energy_eV_per_atom": 0.095, "energy_above_hull_meV_per_atom": 126, "cohesive_energy_eV_per_atom": 2.59, "band_gap_eV": 0.0, "states_at_fermi_level_per_eV_per_atom": 0.36, "unenhanced_sommerfeld_coefficient_mJ_per_K2_per_mol_of_atoms": 0.84, "density_g_per_cm3": 6.27, "volume_Å3_per_atom": 17.63, "magnetic_order": "none", "dimensions_of_bonding": 3, "is_polar": false, "nearest_neighbours_Å": {"Zn–Ga": 2.85, "Ga–Ga": 2.86, "Mg–Ga": 2.91}, "neighbours": {"Mg": "12 Ga (4 at 2.91, 4 at 2.94 and 4 at 2.95 Å) [cuboctahedron]", "Zn": "12 Ga (4 at 2.85, 4 at 2.90 and 4 at 2.95 Å) [cuboctahedron]", "Ga1 and Ga4": "12 Ga at 2.86 to 2.95 Å [cuboctahedron]", "Ga2": "12 Ga (4 at 2.93, 4 at 2.95 and 4 at 2.97 Å) [cuboctahedron]", "Ga3": "8 Ga (4 at 2.87 and 4 at 2.93 Å), 2 Mg at 2.95 Å and 2 Zn at 2.95 Å [cuboctahedron]", "Ga5 and Ga6": "10 Ga at 2.86 to 3.00 Å, 1 Zn at 2.85 to 2.90 Å and 1 Mg at 2.91 to 2.94 Å [cuboctahedron]"}, "lowest_mixture_of_other_formulas": [{"formula": "Ga", "share_of_atoms": 0.747}, {"formula": "Mg2Ga5", "space_group": "I4/mmm", "share_of_atoms": 0.179, "formation_energy_eV_per_atom": -0.137, "structure_is_from": "the Materials Project"}, {"formula": "Mg2Zn11", "space_group": "Pm-3", "share_of_atoms": 0.074, "formation_energy_eV_per_atom": -0.084, "structure_is_from": "the Materials Project"}], "energy_above_that_mixture_meV_per_atom": 126}, "notes_on_the_results": {"notes": ["DFT reaches this structure both by itself and after a learned potential has taken the relaxation's first steps. No distortion of lower symmetry was looked for, except any that an order of spins or orbitals brings, so the crystal may be unstable against one.", "No moments survive from a start with parallel spins."]}, "run_times": {"relaxation_and_ground_state": ["The learned potential PET-MAD, first guess at the structure, which DFT may not use (16 atoms): 11 s on 4 vCPUs (AMD EPYC).", "r²SCAN single point, 3 runs (16 atoms): from 16 s (32 k-points, spin-polarised) to 24 s (108 k-points, light settings) on 4 vCPUs, summing to 58 s.", "r²SCAN single point (16 atoms, 108 k-points, spin-polarised, light settings): 10 s on 16 vCPUs (AMD EPYC).", "r²SCAN relaxation, 5 runs (16 atoms): from 10 s (54 k-points, 8 steps) to 61 s (810 k-points, 10 steps) on 16 vCPUs (AMD EPYC), summing to 2.0 min.", "r²SCAN single point with band energies (16 atoms, 150 k-points, bands at 144 k-points): 19 s on 16 vCPUs (Intel Xeon).", "Together these used 45 vCPU-minutes."]}}